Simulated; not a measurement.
{"formula": "PdSeO3", "space_group": "P2_1/m", "property": "point defect", "of": {"defect": "interstitial Cu"}, "method": {"name": "HSE06 supercell at one k-point, with the atoms held where r²SCAN+rVV10 left them after a search in PBEsol, and corrected for its size", "program": "VASP 6.6.1, with our DFT code for the band gap and the permittivities, and pydefect 0.10.1 for the correction", "known_error": "Twelve levels of V to Ni in five semiconductors, none an oxide or halide, lay 0.2 eV too near the valence band on average and up to 0.75."}, "notes": ["Charges from +3 to −3 were calculated, in a supercell of 60 atoms whose images lie 9.9 Å apart. There, at one mean-value k-point, away from Γ, VASP relaxed nine defect structures with PBEsol, and then, with r²SCAN+rVV10, the best at each charge that the defect held. A relaxation stops, often at its first step in the second functional, once it is predicted to gain under 4 meV more in the first or 8 meV in the second, and that gain is counted. One that runs out of steps may have up to 50 meV left. The size correction (after Kumagai and Oba) uses a static permittivity of 5.1 to 7.5 by axis.", "Where Cu has a partly filled d or f shell, its levels are less sure, since its structures and spins come from semilocal functionals, and a hybrid too can misplace such a shell. This method has missed carriers that trap themselves on low-spin Co in its oxides, so it may miss one on Pd here, and a level near a band edge may in truth be deeper.", "Each charge's spin was chosen at a k-point that splits degenerate levels, and in PBEsol unless another came close there, so a higher one may be the true one. Only its likeliest places were calculated, so a lower one may have been missed. Only the nearest neighbours are listed, so longer bonds may be left out.", "In such a compound of Pd, HSE06's gap may be too wide as well as too narrow, and the levels' depths err with it.", "The remaining notes are on the crystal's structure and ground state.", "In our tests on compounds of Rh, Ir, Pd, Pt or Au with oxygen or a halogen, the gap in r²SCAN+rVV10 was typically 30 to 50% narrower than HSE06's, which may itself be too wide."], "caution": "Some of these results are doubtful; see the notes after them.", "structure": {"cell": {"a": 3.87, "b": 6.385, "c": 6.112, "beta": 96.4}, "sites": [["Pd", "2a", 0, 0, 0], ["Se", "2e", 0.4376, 0.25, 0.6696], ["O", "2e", 0.2926, 0.25, 0.9411], ["O", "4f", 0.2966, 0.5395, 0.2901]], "relaxed_in": "r²SCAN+rVV10", "starting_structure": "a measured one from the Crystallography Open Database"}, "values": {"host_band_gap_eV": 2.84, "stable_charges": null, "transition_levels": [{"charges": "+1/-1", "above_valence_band_eV": null, "below_conduction_band_eV": null}]}, "ground_state": {"method": "r²SCAN+rVV10", "program": "our DFT code", "energy_above_hull_meV_per_atom": 5, "magnetic_order": "none"}, "notes_on_the_results": {"notes": ["VASP then ran HSE06 on three of the defect's structures and on the perfect cell, with the atoms held. Those are the states that were stable in r²SCAN or might become so, with any other spin that lay lowest in PBEsol but that neither of the two could hold, and the hybrid hasn't tested any other charge. The valence-band top is the perfect cell's highest level, moved by r²SCAN's step from its k-point to the true top, and the gap of 2.8 eV is HSE06's by our DFT code.", "The study in r²SCAN has these doubts. At a charge of −1, but for the move of the conduction-band bottom to HSE06's, electrons are bound hardly more deeply than in the perfect crystal, if at all, and may lie on the host. So that charge isn't counted. Whether a charge more negative than 0 is stable isn't known, since that turns on an energy that this method can't give. The hybrid ran only on its structures, so a level beside a charge of −1 isn't settled here either.", "As the Fermi level rises through the gap, the defect's charge seems to go from +1 to −1. (+1/−1) isn't settled, and came out 2.16 eV above the valence-band top and 0.68 eV below the conduction-band bottom. It takes more than one electron at once (negative U), and there the charge 0 lies 0.24 eV higher.", "Counting from the valence-band top, the study from r²SCAN+rVV10's energies, in the same gap, has (+1/0) at 1.93 eV; (0/−1) at 2.26 eV. Not all of that study's levels are settled.", "At a charge of +1, it has 3 O at 2.03 to 2.20 Å. At a charge of −1, with two unpaired electrons and 78% of the atoms' spin on two Pd, it has 3 O at 2.12 to 2.19 Å."]}, "run_times": {"this_property": ["Our DFT code, r²SCAN single point, 2 runs (10 atoms): 4 s (60 k-points) and 9 s (240 k-points) on 4 vCPUs (Intel Xeon 6975P-C).", "Our DFT code, r²SCAN single point with band energies, 4 runs (10 atoms): from 6 s (60 k-points, bands at 29 k-points) to 31 s (60 k-points, bands at 144 k-points) on 4 vCPUs (Intel Xeon), summing to 61 s.", "Our DFT code, HSE06 single point with band energies (10 atoms, 112 k-points, bands at 3 k-points): 76 s on 16 vCPUs (AMD EPYC).", "Our DFT code, r²SCAN DFPT Γ-point phonons, permittivity and Born charges with their ground state (10 atoms, 108 k-points, further k-points of its own for the field's response): 64 s on 4 vCPUs (AMD EPYC 9R45).", "pydefect, finite-size charge corrections, 15 runs: 2 to 3 s each on 4 vCPUs, summing to 37 s.", "Its runs, timed or not, include those on the perfect crystal, and the semilocal search for the defect's structures."]}}